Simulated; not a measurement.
{"formula": "Ti3Cu4Si4", "space_group": "Immm", "property": "orbital make-up of the electronic states", "method": {"name": "r²SCAN, with Löwdin's projections of the states", "program": "our DFT code", "known_error": "In our tests on 61 crystals, our DFT code and VASP agreed within 0.05 eV on a centre and 1 point on a share nine times in ten, but another choice of orbitals often changes a share by 10 to 60% of itself, and typically moves a centre by 0.1 eV, or by 0.3 for an early metal's d and 0.7 for a metal's p."}, "notes": ["Our DFT code projects the states on free atoms' orbitals, made orthogonal by Löwdin's method, and our own script averages over energy, so counts and shares are approximate.", "A shell's centre is the mean energy of the middle 80% of its filled states, over all its element's atoms, and its marks are the means around their 10% and 90% points. Its count includes its share of the bonds, so a formally empty shell has one too.", "Energies are from the Fermi level, and states are counted down to −12 eV, or −17 for Ti 3d and Si 3p. A shell may have gaps between its marks, so its centre is a mean and needn't be a level. Weight in a distant band can pull a mark far out, and the centre too.", "Densities of states are of both spins, and are converged to about 5%, except beside narrow peaks and in dips. Those at the Fermi level are averaged over about 0.1 eV, so beside a steep edge they take in its tail.", "The rest of the states lies in shells that aren't named, such as most elements' outer s, or in no orbital, as between the atoms. Most metals' empty p shells aren't projected on, so their neighbours' counts and shares take in part of that weight."], "caution": "The crystal's structure or ground state is in some doubt; see the notes after the results.", "values": {"filled_shells": {"Ti 3d": {"electrons_per_atom": 3.0, "centre_eV": -2.01, "lower_mark_eV": -5.9, "upper_mark_eV": -0.2}, "Cu 3d": {"electrons_per_atom": 9.7, "centre_eV": -4.38, "lower_mark_eV": -5.6, "upper_mark_eV": -2.9}, "Si 3p": {"electrons_per_atom": 3.4, "centre_eV": -4.03, "lower_mark_eV": -7.2, "upper_mark_eV": -1.4}}, "states_at_the_fermi_level_per_eV_per_atom": 0.42, "mean_states_per_eV_per_atom_in_ranges_from_the_fermi_level": {"−1.5 to 0 eV": 0.43, "−0.3 to 0 eV": 0.49, "0 to 0.3 eV": 0.46, "0 to 1.5 eV": 0.54}, "shares_at_the_fermi_level_percent": {"Ti 3d": 73, "Si 3p": 11, "Cu 3d": 7, "the rest": 9}, "states_at_the_fermi_level_per_eV_per_atom_of_its_element": {"Ti 3d": 1.12, "Cu 3d": 0.084, "Si 3p": 0.12}}, "structure": {"cell": {"a": 3.765, "b": 6.336, "c": 12.487}, "sites": [["Ti", "2a", 0, 0, 0], ["Ti", "4j", 0.5, 0, 0.3813], ["Cu", "8l", 0, 0.3044, 0.3269], ["Si", "4h", 0, 0.1915, 0.5], ["Si", "4i", 0, 0, 0.2174]], "relaxed_in": "r²SCAN", "starting_structure": "a calculated one from the Alexandria database"}, "ground_state": {"method": "r²SCAN", "program": "our DFT code", "energy_above_hull_meV_per_atom": 21, "magnetic_order": "ferromagnetic"}, "notes_on_the_results": {"notes": ["Within 1.5 eV of the Fermi level the density of states, per eV and atom and averaged over about 0.1 eV, is highest (0.81) at the upper end of that range. Within 1.5 eV of the Fermi level it is lowest (0.29) at −0.65 eV.", "The remaining notes are on the crystal's structure and ground state.", "DFT often gives a metal weak moments that the real one lacks, so this one's may not be real."]}, "run_times": {"this_property": ["Our DFT code, r²SCAN single point with density of states (11 atoms, 10×10×10 k-mesh, 18×18×18 k-mesh for the density of states, spin-polarised): 2.0 min on 16 vCPUs (AMD EPYC)."]}}